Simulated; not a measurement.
{"title": "the first reaction of Cl₂ near the Si–Ge dimer bond of (*Ge)₂(*GeCl)SiCl, on Si(100)-(2×1), with one Cl on each dimer atom", "sort": "an etchant's first reaction at a bond", "process": "chemical etching, by neutral molecules or atoms in a vacuum, with no ions, light or solvent", "equation": "the surface + Cl₂(g) → Cl (held as an anion, with a Bader charge of -0.5, near the surface but with no covalent bond to it) + Cl (on the site's own Si49 and its neighbour Ge52), with the surface's Si49–Ge52 (the named bond) parted", "notation": "A star marks an atom that is bound to the rest of the solid, a dot a dangling bond, and (g) one molecule or atom in the gas.", "surface": "Si(100)-(2×1), with one Cl on each dimer atom. Ge took the place of three of the Si atoms that bind the reacting atom to the solid.", "molecules": ["Cl₂, chlorine"], "method": {"slab": "The slab was cut from the bulk crystal, with 7 atomic layers and an H-capped back. The lowest 2 layers and their H are held. For this record DFT relaxed all but the 32 held atoms of the slab's 80 (Ge₃Si₅₃H₁₆Cl₈), in a periodic cell of 10.87 by 10.87 Å at 90° (1.18 nm²) that is 27.5 Å high.", "dft": "Plane-wave PAW DFT, with a cutoff of 510 eV (around which the plane waves fade out), a 2×2 mesh of k-points shifted from Γ by 0.5 and 0.5 of a step, Gaussian smearing of 0.01 eV and a dipole correction. Each gas is one molecule in a box, at the same cutoff. Structures were converged on r²SCAN+rVV10's own forces, to 0.03 eV/Å unless a doubt says otherwise, by our optimiser, in which a learned potential only chooses the next point. Each energy is then a single point with a search for lower electronic states, magnetic ones included. The values in HSE06-D3(BJ), rev-vdW-DF2 and RPBE are such single points on r²SCAN+rVV10's structures, and not those methods' own minima or saddles. RPBE has no dispersion term, so can put a state that dispersion binds, as it does a large adsorbed molecule, far too high.", "search": "Paths were searched with the potential PET-MAD (PET-MAD-S 1.6, learned from r²SCAN without spin), with D3(BJ) added. From 3 choices of reacting atoms it relaxed 104 poses with the bonds half made, tried to climb from 17 of them to saddles, and drove the bonds from 10 other starts, and found 11 paths, repeats included. The choices were of these sorts: end on; side on. 3 of the lowest paths were then tried in DFT. The record gives one that runs downhill from the gas if there is one, and otherwise the lowest, preferring those without side reactions. Each saddle has a negative curvature in DFT, and was followed down on both sides. A lower path, or another reaction altogether, may exist. Any barrier between the gas and the path's start wasn't searched for in DFT. Beside those counts, a second search from 38 new starts, with another learned potential, offered DFT no further path. Paths that begin after some other reaction were refused.", "clusters": "A value “on a cluster” is the slab's in HSE06-D3(BJ), plus the named method's less HSE06-D3(BJ)'s on H12Cl4Ge3Si6, which is cut from each structure around the reacting atoms, with H on its 12 cut bonds. A gas is its own cluster. Those runs are the DFT code's, all-electron and scalar-relativistic, with the functionals in x2c-TZVPPall with added diffuse functions, and with no counterpoise correction. Whatever the cluster leaves out, such as most of a molecule's binding by dispersion, stays the hybrid's. As a test of the cut, the change from r²SCAN+rVV10 to HSE06-D3(BJ) in the barrier differs by 0.02 eV between cluster and slab, or 3% of that value.", "zero_point_terms": "They are harmonic, from the vibrations of 7 atoms at and around the reacting bonds, with all the others held.", "warnings": "The optimiser's points go through the program's interface for dynamics, which can warn of a trajectory's energy whenever the search jumps to an unrelated structure. A real change of electronic state at a given structure shows against its single point, and is then listed as a doubt."}, "known_errors": ["Where 17 saddles from the same search were set against experiments, mostly for small molecules on silicon and metals, r²SCAN+rVV10's energy from the gas was off by 0.38 eV on average (70% of their mean size), and too low in 16. Against seven measured activation energies of eliminations from silanes, halodisilanes and germanes in the gas, r²SCAN+rVV10 with zero-point terms was off by 0.18 eV on average (8%), and missed our mark on the changes between like reactions (0.28 eV off, or about 100% of their mean size). On those molecules ωB97M-V (7%) and CCSD(T) (5%) met our marks. The highest step of one atom's removal didn't predict the measured activation energies of eight whole etches of Si and SiO₂, and missed our mark. Three of those, all by halogens or their atoms, had a stage for which no path to a stable product was found, and the other five were off by 0.8 eV on average (about 80%).", "In a random 44 steps with a whole barrier, a harder search from another seed moved that by a mean 0.04 eV (3%), and lowered no highest saddle by over 0.05 eV, but in two it found only a barrier 0.3 or 0.5 eV (5 or 48%) higher. Of eight with a partial or stray path, it lowered one by 1.05 eV (75% of those barriers' mean). Of 11 with no barrier, it gave a saddle in one. ", "Energies are electronic ones, extrapolated to no smearing, with no zero-point, thermal or entropy terms and no spin–orbit coupling. They hold for this slab and coverage, and the slab's size wasn't varied for this case.", "Only this bond was searched, so the etchant may react more easily at another. "], "doubts": ["Some of these results are doubtful; see the notes after them."], "reacting_bonds": {"mechanism_searched": "A search for the cleavage of just this bond found no path from the whole etchant and surface. So this one asked only for one Cl–Cl bond's parting beside it, and the equation tells what followed.", "how_the_search_began": "end on", "bonds_to_break": ["Cl81–Cl82"], "pairs_that_the_search_drew_together": ["Si49–Cl81"]}, "outcome": "One saddle was found on the path.", "values": [{"quantity": "barrier", "definition": "The energy of the saddle less that of the path's start.", "eV": {"r²SCAN+rVV10": 0.6, "HSE06-D3(BJ)": 0.75, "rev-vdW-DF2": 0.51, "RPBE": 1.09, "ωB97M-V on a cluster": 0.96}, "agreement": "The slab's 3 methods with dispersion span 0.24 eV, or 40% of r²SCAN+rVV10's value.", "zero_point_term_to_add_eV": {"r²SCAN+rVV10": -0.01}}, {"quantity": "saddle's energy from the gas", "definition": "The energy of the saddle less that of the reactants apart. It's negative where the saddle lies below the gas's level.", "eV": {"r²SCAN+rVV10": 0.39, "HSE06-D3(BJ)": 0.54, "rev-vdW-DF2": 0.32, "RPBE": 1.21, "ωB97M-V on a cluster": 0.79}, "agreement": "The slab's 3 methods with dispersion agree on the sign, and span 0.22 eV, or 56% of r²SCAN+rVV10's value. RPBE, without dispersion, has the same sign as r²SCAN+rVV10.", "zero_point_term_to_add_eV": {"r²SCAN+rVV10": 0.0}}, {"quantity": "reverse barrier", "definition": "The energy of the saddle less that of the path's end.", "eV": {"r²SCAN+rVV10": 0.57, "HSE06-D3(BJ)": 0.47, "rev-vdW-DF2": 0.46, "RPBE": 0.35, "ωB97M-V on a cluster": 0.47}, "agreement": "The slab's 3 methods with dispersion span 0.11 eV, or 19% of r²SCAN+rVV10's value.", "zero_point_term_to_add_eV": {"r²SCAN+rVV10": -0.03}}, {"quantity": "largest rise", "definition": "Each method's own largest rise from one state to a later one, between the reactants and the products, among the states that it calculated. In r²SCAN+rVV10 it's from the path's start to the saddle.", "eV": {"r²SCAN+rVV10": 0.6, "HSE06-D3(BJ)": 0.75, "rev-vdW-DF2": 0.51, "RPBE": 1.21, "ωB97M-V on a cluster": 0.96}, "agreement": "The slab's 3 methods with dispersion span 0.24 eV, or 40% of r²SCAN+rVV10's value.", "zero_point_term_to_add_eV": {"r²SCAN+rVV10": -0.01}}, {"quantity": "adsorption energy", "definition": "The energy of the path's start less that of the reactants apart. It's negative where the gas binds, before it reacts. Only places near the reacting sites were searched.", "eV": {"r²SCAN+rVV10": -0.21, "HSE06-D3(BJ)": -0.21, "rev-vdW-DF2": -0.19, "RPBE": 0.12, "ωB97M-V on a cluster": -0.18}, "agreement": "The slab's 3 methods with dispersion agree on the sign, and span 0.02 eV, or 10% of r²SCAN+rVV10's value. RPBE, without dispersion, has the opposite sign to r²SCAN+rVV10.", "zero_point_term_to_add_eV": {"r²SCAN+rVV10": 0.01}}, {"quantity": "reaction energy", "definition": "The energy of the path's end less that of the reactants apart. It's negative where the step releases energy. The product is the minimum in which this path ends, and may not be the lowest.", "eV": {"r²SCAN+rVV10": -0.18, "HSE06-D3(BJ)": 0.07, "rev-vdW-DF2": -0.14, "RPBE": 0.85, "ωB97M-V on a cluster": 0.31}, "agreement": "The slab's 3 methods with dispersion disagree on the sign, and span 0.25 eV, or 139% of r²SCAN+rVV10's value. RPBE, without dispersion, has the opposite sign to r²SCAN+rVV10. ωB97M-V on a cluster has the opposite sign to r²SCAN+rVV10.", "zero_point_term_to_add_eV": {"r²SCAN+rVV10": 0.03}}], "rate_constants": {"about": "log₁₀ of rates in s⁻¹ over one saddle at one site, by harmonic transition-state theory. Each takes its method's energies, and r²SCAN+rVV10's quantum vibrations of the atoms that the zero-point terms cover, with those under 50 cm⁻¹ raised to that. The spread is that of the methods with dispersion. It isn't the whole error, since tunnelling, other paths, anharmonic motion and the other atoms' entropy are left out. None is given where a barrier is too low for the theory, or from a molecule that the method binds by under 3kT. They haven't been checked against measurements, and aren't rates of growth or etching.", "tables": [{"of": "From the gas over the saddle. It's for a free site and an ideal gas at 1 Torr, and holds while adsorbed molecules mostly desorb again. None is given where they would mostly fill the site.", "rates": [{"celsius": 25, "log10_per_second": {"r²SCAN+rVV10": -4.9, "HSE06-D3(BJ)": -7.4, "rev-vdW-DF2": -3.6, "RPBE": -18.7, "ωB97M-V on a cluster": -11.6}, "spread_in_decades": 8.0}, {"celsius": 250, "log10_per_second": {"r²SCAN+rVV10": -1.7, "HSE06-D3(BJ)": -3.2, "rev-vdW-DF2": -1.0, "RPBE": -9.6, "ωB97M-V on a cluster": -5.5}, "spread_in_decades": 4.5}, {"celsius": 600, "log10_per_second": {"r²SCAN+rVV10": 0.1, "HSE06-D3(BJ)": -0.8, "rev-vdW-DF2": 0.5, "RPBE": -4.6, "ωB97M-V on a cluster": -2.2}, "spread_in_decades": 2.7}]}, {"of": "From the path's start over the saddle. The molecule can desorb instead, so this doesn't rank gases by how readily they react.", "rates": [{"celsius": 25, "log10_per_second": {"r²SCAN+rVV10": 1.8, "HSE06-D3(BJ)": -0.8, "rev-vdW-DF2": 3.3, "RPBE": null, "ωB97M-V on a cluster": -4.4}, "spread_in_decades": 7.7}, {"celsius": 250, "log10_per_second": {"r²SCAN+rVV10": 6.1, "HSE06-D3(BJ)": 4.6, "rev-vdW-DF2": 6.9, "RPBE": null, "ωB97M-V on a cluster": 2.6}, "spread_in_decades": 4.3}]}, {"of": "Backwards from the path's end over the saddle.", "rates": [{"celsius": 25, "log10_per_second": {"r²SCAN+rVV10": 3.4, "HSE06-D3(BJ)": 5.1, "rev-vdW-DF2": 5.3, "RPBE": 7.1, "ωB97M-V on a cluster": 5.1}, "spread_in_decades": 1.9}, {"celsius": 250, "log10_per_second": {"r²SCAN+rVV10": 7.5, "HSE06-D3(BJ)": 8.4, "rev-vdW-DF2": 8.5, "RPBE": 9.6, "ωB97M-V on a cluster": 8.4}, "spread_in_decades": 1.0}, {"celsius": 600, "log10_per_second": {"r²SCAN+rVV10": 9.6, "HSE06-D3(BJ)": 10.2, "rev-vdW-DF2": 10.3, "RPBE": 10.9, "ωB97M-V on a cluster": 10.2}, "spread_in_decades": 0.7}]}]}, "states": {"about": "All of these are r²SCAN+rVV10's, unless a key names another method. An atom's number is its place in the cell, and a bonded neighbour is any atom within about 1.3 times the sum of the covalent radii, which at a saddle can be a mere contact. Energies count from the surface before the step, with any arriving gas far away. An imaginary wavenumber is from DFT's curvature along a direction that the optimiser's model gave, so its size is a lower limit. Bader's charges are left out where their basins were doubtful, and on a slab with covalent bonds between like atoms, where their signs can mislead. Löwdin's are on another scale, and are too positive by the electrons that their orbitals miss, as their mean shows. A slab's gap and edges are those of the whole thin slab at its k-points, surface states and underside included, so they aren't the material's own. Those points omit Γ, so they can overstate even the slab's gap, and serve only to compare states. Where a molecule has no bound empty level, its LUMO is a state of its box. The dipole is the whole cell's, and is positive where its positive end is on top.", "in_order": [{"state": "the surface before the step", "is": "a minimum", "bonded_neighbours_Å": {"Si49": "Cl73 2.05, Ge48 2.38, Ge41 2.38, Ge52 2.45"}, "loewdin_charges_e": {"Si49": 0.45, "mean of all atoms": 0.04}, "gap_eV": {"r²SCAN+rVV10": 1.51, "HSE06-D3(BJ)": 1.95}, "band_edges_from_the_vacuum_eV": {"r²SCAN+rVV10": {"highest_filled": -6.22, "lowest_empty": -4.71}, "HSE06-D3(BJ)": {"highest_filled": -6.55, "lowest_empty": -4.6}}, "dipole_e_Å": -0.7}, {"state": "the arriving gas", "is": "a molecule of Cl₂", "lengths_Å": {"Cl81–Cl82": 1.99}, "bonded_neighbours_Å": {"Cl81": "Cl82 1.99", "Cl82": "Cl81 1.99"}, "loewdin_charges_e": {"Cl81": 0.05, "Cl82": 0.05, "mean of all atoms": 0.05}, "homo_lumo_gap_eV": {"r²SCAN+rVV10": 3.47, "HSE06-D3(BJ)": 4.75}}, {"state": "the path's start", "is": "a minimum", "energy_eV": -0.21, "lengths_Å": {"Cl81–Cl82": 2.0, "Si49–Cl81": 4.66}, "bonded_neighbours_Å": {"Si49": "Cl73 2.05, Ge41 2.38, Ge48 2.38, Ge52 2.46", "Cl81": "Cl82 2.00", "Cl82": "Cl81 2.00"}, "loewdin_charges_e": {"Si49": 0.45, "Cl81": 0.04, "Cl82": 0.02, "mean of all atoms": 0.04}, "gap_eV": {"r²SCAN+rVV10": 1.51, "HSE06-D3(BJ)": 1.95}, "dipole_e_Å": -0.77}, {"state": "the saddle", "is": "a saddle", "energy_eV": 0.39, "lengths_Å": {"Cl81–Cl82": 2.11, "Si49–Cl81": 2.73}, "imaginary_wavenumber_per_cm": 77, "bonded_neighbours_Å": {"Si49": "Cl73 2.06, Ge48 2.39, Ge41 2.40, Ge52 2.68", "Cl81": "Cl82 2.11, Ge52 2.77", "Cl82": "Cl81 2.11"}, "loewdin_charges_e": {"Si49": 0.47, "Cl81": 0.04, "Cl82": -0.08, "mean of all atoms": 0.04}, "gap_eV": {"r²SCAN+rVV10": 1.24, "HSE06-D3(BJ)": 1.76}, "dipole_e_Å": -0.78, "other_bonds_since_the_reactants": "Ge52–Cl81 formed"}, {"state": "the path's end", "is": "a minimum", "energy_eV": -0.18, "lengths_Å": {"Cl81–Cl82": 2.56, "Si49–Cl81": 2.16}, "bonded_neighbours_Å": {"Si49": "Cl73 2.02, Cl81 2.16, Ge48 2.36, Ge41 2.36", "Cl81": "Si49 2.16, Ge52 2.43", "Cl82": "none"}, "loewdin_charges_e": {"Si49": 0.65, "Cl81": 0.13, "Cl82": -0.51, "mean of all atoms": 0.04}, "gap_eV": {"r²SCAN+rVV10": 1.14, "HSE06-D3(BJ)": 1.48}, "dipole_e_Å": -1.39, "other_bonds_since_the_reactants": "Ge52–Cl81 formed, and Si49–Ge52 parted"}]}, "structures": {"about": "Positions in Å of the reacting groups and the atoms that hold them, with the vacuum along +z. The minima and saddles are r²SCAN+rVV10's. The slab is periodic in its plane, so two bonded atoms may be printed a cell apart.", "the path's start": "Ge41 4.14 6.76 13.76; Ge48 1.40 4.01 13.77; Si49 3.19 4.97 15.01; Ge52 4.93 3.22 14.96; Cl73 2.70 5.50 16.92; Cl81 3.22 2.66 19.05; Cl82 1.65 2.57 20.30", "the saddle": "Ge41 4.18 6.72 13.72; Ge48 1.40 4.00 13.81; Si49 3.14 5.04 15.09; Ge52 5.04 3.16 14.98; Cl73 2.43 6.24 16.60; Cl81 3.26 3.20 17.10; Cl82 2.60 2.64 19.04", "the path's end": "Ge41 4.19 6.76 13.71; Ge48 1.39 3.97 13.72; Si49 2.83 5.32 15.01; Ge52 5.20 2.95 14.89; Cl73 1.67 6.53 16.14; Cl81 3.89 4.20 16.51; Cl82 2.92 5.01 18.74"}, "notes_on_the_results": {"doubts": ["By the path's end, Si49–Ge52 parted too. The search didn't ask for that, and the energies include it."]}, "run_times": ["r²SCAN+rVV10 relaxation, with the learned potential PET-MAD choosing the steps, 10 runs (80 to 82 atoms): 29 to 143 s each on 16 vCPUs (AMD EPYC, Intel Xeon).", "r²SCAN+rVV10 single point, with a search for lower electronic states, 13 runs (80 to 82 atoms): 58 to 211 s each on 16 vCPUs (AMD EPYC, Intel Xeon).", "search for the step's paths with the learned potential PET-MAD and D3(BJ), 2 runs (82 atoms): 947 to 2,478 s each on 16 vCPUs (AMD EPYC).", "starts for a second search with the learned potential PET-MAD and D3(BJ), 2 runs (82 atoms): 255 to 288 s each on 8 vCPUs (AMD EPYC).", "searches for saddles and their ends with a learned potential, and not DFT, 2 runs (82 atoms): 122 to 248 s each on one shared H100.", "r²SCAN+rVV10 relaxation of a molecule in the DFT code, with the learned potential PET-MAD choosing the steps (2 atoms): 10 s on 8 vCPUs (AMD EPYC).", "r²SCAN+rVV10 single point of a molecule in the DFT code, with a search for lower electronic states (2 atoms): 13 s on 8 vCPUs (AMD EPYC).", "r²SCAN+rVV10 search for saddles and their ends in the DFT code, with the learned potential PET-MAD choosing the steps, 2 runs (82 atoms): 1,045 to 1,109 s each on 16 vCPUs (AMD EPYC, Intel Xeon).", "search for the lowest product with the learned potential PET-MAD and D3(BJ) (82 atoms): 202 s on 16 vCPUs (AMD EPYC).", "rev-vdW-DF2 single point of a molecule in the DFT code, with a search for lower electronic states (2 atoms): 9 s on 8 vCPUs (AMD EPYC).", "RPBE single point of a molecule in the DFT code, with a search for lower electronic states (2 atoms): 5 s on 8 vCPUs (AMD EPYC).", "HSE06-D3(BJ) single point of a molecule in the DFT code, with a search for lower electronic states (2 atoms): 9 s on 8 vCPUs (AMD EPYC).", "ωB97M-V single point of a molecule in the DFT code, with a search for lower electronic states (2 atoms): 19 s on 8 vCPUs (AMD EPYC).", "rev-vdW-DF2 single point, with a search for lower electronic states, 5 runs (80 to 82 atoms): 39 to 88 s each on 16 vCPUs (AMD EPYC, Intel Xeon).", "RPBE single point, with a search for lower electronic states, 5 runs (80 to 82 atoms): 35 to 91 s each on 16 vCPUs (AMD EPYC, Intel Xeon).", "HSE06-D3(BJ) single point, with a search for lower electronic states, 3 runs (80 to 82 atoms): 13 to 15 s each on one H200.", "ωB97M-V single point, with a search for lower electronic states, 3 runs (80 to 82 atoms): 34 to 35 s each on one H200.", "r²SCAN+rVV10 force constants by finite differences in the DFT code, 8 runs (80 to 82 atoms): 322 to 582 s each on 16 vCPUs (AMD EPYC, Intel Xeon).", "r²SCAN+rVV10 force constants by finite differences in the DFT code (2 atoms): 23 s on 8 vCPUs (AMD EPYC).", "rev-vdW-DF2 single points on 3 structures in the DFT code, with a search for lower electronic states (82 atoms): 208 s on 16 vCPUs (Intel Xeon).", "RPBE single points on 3 structures in the DFT code, with a search for lower electronic states (82 atoms): 141 s on 16 vCPUs (AMD EPYC).", "HSE06-D3(BJ) single points on 3 structures in the DFT code, with a search for lower electronic states (82 atoms): 40 s on one H200.", "single points of a molecule or a capped cluster in HSE06-D3(BJ), ωB97M-V, r²SCAN+rVV10, in a triple-zeta basis, in the DFT code, 5 runs (2 to 25 atoms): 3 to 62 s each on 8 vCPUs (AMD EPYC).", "search for open lines to the bond with the learned potential PET-MAD and D3(BJ) (82 atoms): 568 s on 16 vCPUs (AMD EPYC).", "r²SCAN+rVV10 search for a direct attack in the DFT code, with the learned potential PET-MAD choosing the steps (82 atoms): 448 s on 16 vCPUs (AMD EPYC).", "search for an intact product with the learned potential PET-MAD and D3(BJ) (82 atoms): 298 s on 16 vCPUs (AMD EPYC).", "HSE06-D3(BJ) single point, with a search for lower electronic states (82 atoms): 230 s on 16 vCPUs (AMD EPYC).", "ωB97M-V single point, with a search for lower electronic states (82 atoms): 2,637 s on 16 vCPUs (Intel Xeon).", "HSE06-D3(BJ) single point, with a search for lower electronic states (82 atoms): 15 s on one H100.", "ωB97M-V single point, with a search for lower electronic states (82 atoms): 41 s on one H100."]}